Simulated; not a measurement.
{"formula": "BiGeF7", "space_group": "P2_1", "property": "Raman spectrum", "method": {"name": "harmonic modes at Γ, from force constants, Born charges and Raman tensors by perturbation theory in r²SCAN, with Placzek's formula for a powder's areas at 532 nm and 300 K, off resonance", "program": "The DFT code, with our own scripts for the modes, their symmetries and their areas", "known_error": "In our tests on 40 insulators, half of 110 measured Raman lines were met within 1.4%, and nine in ten within 7%; the line of largest area was the one that is measured strongest in 8 of 10 crystals (whose spectra we took from memory), and no efficiency was set against a measured one."}, "notes": ["Strongest means of largest area. Widths aren't calculated, and a narrow line may stand taller.", "Only a few kinds of bond are examined in naming a mode's motion, so it may also stretch others.", "The vibrations are calculated without spin–orbit coupling, which can shift them with such heavy atoms.", "Stability away from Γ wasn't calculated.", "The remaining notes are on the crystal's structure and ground state.", "Without spin–orbit coupling, the gap in r²SCAN of a compound of Pb, Bi or Po can be far wider than the real one, as it is in PbTe and Bi₂Te₃.", "With spin–orbit coupling a gap in r²SCAN is usually too narrow, so it needn't be nearer the real one than the gap without."], "structure": {"cell": {"a": 5.972, "b": 5.356, "c": 8.046, "beta": 100.42}, "sites": [["Bi", "2a", 0.1673, 0, 0.1833], ["Ge", "2a", 0.3004, 0.0203, 0.7191], ["F", "2a", 0.0474, 0.8403, 0.7177], ["F", "2a", 0.0884, 0.6513, 0.0335], ["F", "2a", 0.1323, 0.3064, 0.7168], ["F", "2a", 0.2492, 0.0163, 0.4943], ["F", "2a", 0.357, 0.039, 0.9489], ["F", "2a", 0.4523, 0.7126, 0.2842], ["F", "2a", 0.4762, 0.7482, 0.732]], "relaxed_in": "r²SCAN", "starting_structure": "a guess, made by putting other elements into another crystal's structure, and relaxing or resizing it with learned potentials"}, "values": {"lines_allowed_by_symmetry": 51, "strongest_line_cm-1": 655, "strongest_line_percent_of_area": 28, "strongest_line_efficiency_1e-9_per_cm_per_sr": 54, "total_efficiency_1e-9_per_cm_per_sr": 190, "lines": [{"frequency_cm-1": 66, "symmetry": "A", "area_percent_of_strongest": 1, "kinetic_energy_and_motion": "Bi 69%, F 18%"}, {"frequency_cm-1": 68, "symmetry": "A", "area_percent_of_strongest": 5, "kinetic_energy_and_motion": "F 80%, Bi 16%; turns GeF₆ groups"}, {"frequency_cm-1": 68, "symmetry": "B", "area_percent_of_strongest": "<1", "kinetic_energy_and_motion": "F 92%; turns GeF₆ groups"}, {"frequency_cm-1": 76, "symmetry": "B", "area_percent_of_strongest": 3, "kinetic_energy_and_motion": "F 47%, Bi 30%, Ge 23%"}, {"frequency_cm-1": 86, "symmetry": "A", "area_percent_of_strongest": 2, "kinetic_energy_and_motion": "F 91%; turns GeF₆ groups"}, {"frequency_cm-1": 87, "symmetry": "B", "area_percent_of_strongest": 1, "kinetic_energy_and_motion": "F 90%; turns GeF₆ groups"}, {"frequency_cm-1": 98, "symmetry": "A", "area_percent_of_strongest": 5, "kinetic_energy_and_motion": "F 53%, Bi 37%"}, {"frequency_cm-1": 105, "symmetry": "B", "area_percent_of_strongest": 7, "kinetic_energy_and_motion": "Bi 49%, F 40%"}, {"frequency_cm-1": 117, "symmetry": "A", "area_percent_of_strongest": 21, "kinetic_energy_and_motion": "Bi 55%, F 45%"}, {"frequency_cm-1": 123, "symmetry": "B", "area_percent_of_strongest": 4, "kinetic_energy_and_motion": "Bi 49%, F 43%"}, {"frequency_cm-1": 125, "symmetry": "A", "area_percent_of_strongest": 12, "kinetic_energy_and_motion": "F 60%, Ge 22%, Bi 19%; shifts GeF₆ groups"}, {"frequency_cm-1": 126, "symmetry": "A", "area_percent_of_strongest": 6, "kinetic_energy_and_motion": "F 84%; turns GeF₆ groups"}, {"frequency_cm-1": 137, "symmetry": "B", "area_percent_of_strongest": 2, "kinetic_energy_and_motion": "F 55%, Bi 35%"}, {"frequency_cm-1": 139, "symmetry": "A", "area_percent_of_strongest": 25, "kinetic_energy_and_motion": "F 71%, Ge 27%; shifts GeF₆ groups"}, {"frequency_cm-1": 143, "symmetry": "B", "area_percent_of_strongest": "<1", "kinetic_energy_and_motion": "F 97%; turns GeF₆ groups"}, {"frequency_cm-1": 184, "symmetry": "A", "area_percent_of_strongest": "<1", "kinetic_energy_and_motion": "F 94%"}, {"frequency_cm-1": 193, "symmetry": "B", "area_percent_of_strongest": 1, "kinetic_energy_and_motion": "F 96%; bends GeF₆ groups"}, {"frequency_cm-1": 196, "symmetry": "A", "area_percent_of_strongest": 4, "kinetic_energy_and_motion": "F 98%; bends GeF₆ groups"}, {"frequency_cm-1": 200, "symmetry": "B", "area_percent_of_strongest": 2, "kinetic_energy_and_motion": "F 93%; bends GeF₆ groups"}, {"frequency_cm-1": 209, "symmetry": "B", "area_percent_of_strongest": 5, "kinetic_energy_and_motion": "F 95%; bends GeF₆ groups"}, {"frequency_cm-1": 211, "symmetry": "A", "area_percent_of_strongest": 15, "kinetic_energy_and_motion": "F 85%"}, {"frequency_cm-1": 223, "symmetry": "A", "area_percent_of_strongest": 14, "kinetic_energy_and_motion": "F 93%; bends GeF₆ groups"}, {"frequency_cm-1": 228, "symmetry": "B", "area_percent_of_strongest": 2, "kinetic_energy_and_motion": "F 98%; bends GeF₆ groups"}, {"frequency_cm-1": 237, "symmetry": "A", "area_percent_of_strongest": 1, "kinetic_energy_and_motion": "F 97%; bends GeF₆ groups"}, {"frequency_cm-1": 265, "symmetry": "B", "area_percent_of_strongest": "<1", "kinetic_energy_and_motion": "F 96%"}, {"frequency_cm-1": 291, "symmetry": "A", "area_percent_of_strongest": "<1", "kinetic_energy_and_motion": "F 99%; bends GeF₆ groups"}, {"frequency_cm-1": 304, "symmetry": "B", "area_percent_of_strongest": "<1", "kinetic_energy_and_motion": "F 93%; bends GeF₆ groups"}, {"frequency_cm-1": 306, "symmetry": "A", "area_percent_of_strongest": 3, "kinetic_energy_and_motion": "F 96%; bends GeF₆ groups"}, {"frequency_cm-1": 307, "symmetry": "B", "area_percent_of_strongest": 2, "kinetic_energy_and_motion": "F 95%; bends GeF₆ groups"}, {"frequency_cm-1": 317, "symmetry": "A", "area_percent_of_strongest": "<1", "kinetic_energy_and_motion": "F 59%, Ge 40%; bends GeF₆ groups"}, {"frequency_cm-1": 322, "symmetry": "B", "area_percent_of_strongest": "<1", "kinetic_energy_and_motion": "F 86%; bends GeF₆ groups"}, {"frequency_cm-1": 327, "symmetry": "B", "area_percent_of_strongest": 1, "kinetic_energy_and_motion": "F 68%, Ge 30%; bends GeF₆ groups"}, {"frequency_cm-1": 331, "symmetry": "B", "area_percent_of_strongest": 2, "kinetic_energy_and_motion": "F 59%, Ge 40%; bends GeF₆ groups"}, {"frequency_cm-1": 331, "symmetry": "A", "area_percent_of_strongest": 7, "kinetic_energy_and_motion": "F 95%; bends GeF₆ groups"}, {"frequency_cm-1": 344, "symmetry": "B", "area_percent_of_strongest": "<1", "kinetic_energy_and_motion": "F 70%, Ge 28%; bends GeF₆ groups"}, {"frequency_cm-1": 345, "symmetry": "A", "area_percent_of_strongest": 1, "kinetic_energy_and_motion": "F 86%; stretches Bi–F"}, {"frequency_cm-1": 348, "symmetry": "A", "area_percent_of_strongest": 6, "kinetic_energy_and_motion": "F 71%, Ge 27%; bends GeF₆ groups"}, {"frequency_cm-1": 358, "symmetry": "B", "area_percent_of_strongest": "<1", "kinetic_energy_and_motion": "F 95%; stretches Bi–F"}, {"frequency_cm-1": 369, "symmetry": "A", "area_percent_of_strongest": "<1", "kinetic_energy_and_motion": "F 71%, Ge 25%; bends GeF₆ groups"}, {"frequency_cm-1": 432, "symmetry": "A", "area_percent_of_strongest": 16, "kinetic_energy_and_motion": "F 98%; stretches Ge–F antisymmetrically"}, {"frequency_cm-1": 459, "symmetry": "B", "area_percent_of_strongest": 23, "kinetic_energy_and_motion": "F 100%; stretches Ge–F antisymmetrically"}, {"frequency_cm-1": 467, "symmetry": "A", "area_percent_of_strongest": 11, "kinetic_energy_and_motion": "F 100%; stretches Ge–F antisymmetrically"}, {"frequency_cm-1": 538, "symmetry": "B", "area_percent_of_strongest": 1, "kinetic_energy_and_motion": "F 88%; stretches Ge–F antisymmetrically"}, {"frequency_cm-1": 551, "symmetry": "B", "area_percent_of_strongest": 9, "kinetic_energy_and_motion": "F 78%, Ge 22%; stretches Ge–F antisymmetrically"}, {"frequency_cm-1": 554, "symmetry": "A", "area_percent_of_strongest": 4, "kinetic_energy_and_motion": "F 77%, Ge 22%; stretches Ge–F antisymmetrically"}, {"frequency_cm-1": 572, "symmetry": "B", "area_percent_of_strongest": 4, "kinetic_energy_and_motion": "F 77%, Ge 23%; stretches Ge–F antisymmetrically"}, {"frequency_cm-1": 573, "symmetry": "A", "area_percent_of_strongest": 9, "kinetic_energy_and_motion": "F 75%, Ge 25%; stretches Ge–F antisymmetrically"}, {"frequency_cm-1": 575, "symmetry": "A", "area_percent_of_strongest": 21, "kinetic_energy_and_motion": "F 73%, Ge 27%; stretches Ge–F antisymmetrically"}, {"frequency_cm-1": 594, "symmetry": "B", "area_percent_of_strongest": "<1", "kinetic_energy_and_motion": "F 86%; stretches Ge–F antisymmetrically"}, {"frequency_cm-1": 644, "symmetry": "B", "area_percent_of_strongest": 1, "kinetic_energy_and_motion": "F 98%; stretches Ge–F symmetrically"}, {"frequency_cm-1": 655, "symmetry": "A", "area_percent_of_strongest": 100, "kinetic_energy_and_motion": "F 99%; stretches Ge–F symmetrically"}], "optical_modes_by_where_symmetry_allows_them": {"Raman and infrared": "26A + 25B"}, "mean_electronic_permittivity": 2.54}, "ground_state": {"method": "r²SCAN", "program": "dft", "energy_above_hull_meV_per_atom": 0, "magnetic_order": "none"}, "notes_on_the_results": {"notes": ["In the vibration at 655 cm⁻¹, with the largest move of an atom taken as 0.1 Å, the first-order changes of length include +0.05 to +0.11 Å for Ge–F (1.78 to 1.83 Å long, and changing most at 1.78) and −0.10 to 0.00 Å for Bi–F (2.23 to 2.50 Å long, and changing most at 2.46).", "For the three strongest lines, the sites with at least 15% of the kinetic energy are: F4 (27%), F6 (20%), F7 (17%) and F1 (15%) in the A line at 655 cm⁻¹; F6 (34%) and Ge (27%) in the A line at 139 cm⁻¹; F3 (51%) and F6 (20%) in the B line at 459 cm⁻¹. An element's sites are numbered in the structure's order.", "Polar modes are given at their transverse frequencies, with only the Raman area that is scattered within about 15 cm⁻¹ of those. Their longitudinal and oblique waves scatter at other frequencies, up to 675 cm⁻¹, and are left out of the lines, the total and the shares."]}, "run_times": {"this_property": ["r²SCAN DFPT Γ-point phonons, permittivity and Born charges with their ground state (18 atoms, 36 k-points, further k-points of its own for the field's response): 53 s on 16 vCPUs (AMD EPYC).", "r²SCAN DFPT Raman tensors and χ⁽²⁾ with their ground state (18 atoms, 18 k-points, 48-point k-mesh for the density and further k-points of its own for the field's response): 51 s on 16 vCPUs (AMD EPYC).", "Together these used 28 vCPU-minutes."]}}